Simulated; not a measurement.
{"formula": "Zr4PdSn", "space_group": "P4/mcc", "property": "electric field gradients and quadrupole couplings", "method": {"name": "r²SCAN", "program": "our DFT code", "known_error": "In our tests on 74 crystals, 83 quadrupole couplings of various elements lay typically 10% from the measured ones, and within 25% four times in five, though small ones can be far off."}, "notes": ["The gradients are for atoms at rest. Vzz is the tensor's principal value of largest size. A coupling is the size of eQVzz/h, for the isotope's tabulated quadrupole moment Q (Stone, IAEA, INDC(NDS)-0833, 2021).", "Spin–orbit coupling is left out, which can move the gradients at and beside Sn. In our tests it moved some heavy elements' by next to nothing, and Bi's in Bi₂Se₃ by over half.", "The gradient at Pd is what is left of large parts that cancel. In our repeats of gradients over 0.3 × 10²¹ V/m² that passed our other checks, our DFT code's and VASP's sizes differed by over a quarter at 3 of 36 sites of Pd and 12 of 55 of Pt."], "caution": "Some of these results are doubtful; see the notes after them.", "values": {"sites": {"Zr": {"Vzz_1e21_V_per_m2": 4.84, "asymmetry": 0.18, "isotope": "91Zr", "quadrupole_coupling_size_MHz": 20.6, "highest_NQR_line_MHz": 6.14}, "Pd": {"Vzz_1e21_V_per_m2": -0.97, "asymmetry": 0.0, "Vzz_axis": "along c (towards a neighbouring Pd)", "isotope": "105Pd", "quadrupole_coupling_size_MHz": 15.5, "highest_NQR_line_MHz": 4.65}, "Sn": {"Vzz_1e21_V_per_m2": 18.6, "asymmetry": 0.0}}}, "structure": {"cell": {"a": 6.806, "c": 5.611}, "sites": [["Zr", "8m", 0.1455, 0.3361, 0], ["Pd", "2a", 0, 0, 0.25], ["Sn", "2c", 0.5, 0.5, 0.25]], "relaxed_in": "r²SCAN", "starting_structure": "a calculated one from the Alexandria database"}, "ground_state": {"method": "r²SCAN", "program": "our DFT code", "energy_above_hull_meV_per_atom": 79, "magnetic_order": "none"}, "notes_on_the_results": {"notes": ["By Löwdin's projections, Pd's d orbitals hold 9.17 electrons, and dxy + dx²−y² − (dxz + dyz)/2 − dz² is +0.05, with z along the axis of Vzz. These counts move charge from anions to cations, so they compare only between sites with like neighbours, and to about 0.03 electron. A positive imbalance makes Vzz more positive, but uneven p orbitals, which aren't counted, often outweigh it.", "At Zr and Sn, a coarser mesh of k-points may change the gradient by up to a quarter, or by 0.04 × 10²¹ V/m² where it is small."]}, "run_times": {"this_property": ["Our DFT code, r²SCAN single point with electric field gradients (12 atoms, 700 k-points): 18 s on 16 vCPUs (Intel Xeon).", "Our DFT code, r²SCAN single point with electric field gradients (12 atoms, 350 k-points): 42 s on 4 vCPUs (Intel Xeon).", "Our DFT code, r²SCAN single point (12 atoms, 350 k-points): 52 s on 4 vCPUs (Intel Xeon).", "Together these used 11 vCPU-minutes."]}}